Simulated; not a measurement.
{"formula": "Cs5S2F", "space_group": "C2/c", "property": "Bader charges", "method": {"name": "r²SCAN+rVV10, with Bader's analysis of the density", "program": "our DFT code", "known_error": "In our tests on over 100 crystals, our DFT code's and VASP's mean charges of an element differed by 0.01 e in the median, and by about 0.3 e at most, in perchlorates, where our DFT code's match a calculation with all the electrons."}, "notes": ["Sites are numbered by element in the order of the structure's list, and are given only where an element's atoms differ by 0.05 e or more.", "A Bader charge is not an oxidation state: in a salt it's usually smaller, and in an alloy it also counts how the atoms share the space.", "Our own script averages the atoms' charges, and gives any maximum of the density on a bond between two like atoms of a non-metal or metalloid to those atoms.", "The remaining notes are on the crystal's structure and ground state.", "The gap in r²SCAN+rVV10 is typically 20 to 30% too narrow, by our tests."], "values": {"mean_charges_e": {"Cs": 0.77, "S": -1.48, "F": -0.89}, "charges_of_unlike_sites_e": {"Cs1": 0.72, "Cs2": 0.77, "Cs3": 0.8}, "mean_basin_volumes_Å3": {"Cs": 37.8, "S": 42.9, "F": 16.8}}, "structure": {"cell": {"a": 17.999, "b": 8.202, "c": 7.936, "beta": 92.74}, "sites": [["Cs", "4e", 0, 0.0276, 0.25], ["Cs", "8f", 0.091, 0.3529, 0.9631], ["Cs", "8f", 0.2284, 0.0447, 0.2937], ["S", "8f", 0.106, 0.2457, 0.5364], ["F", "4c", 0.25, 0.25, 0]], "relaxed_in": "r²SCAN+rVV10", "starting_structure": "a calculated one from the Alexandria database"}, "ground_state": {"method": "r²SCAN+rVV10", "program": "our DFT code", "energy_above_hull_meV_per_atom": 11, "magnetic_order": "none"}, "run_times": {"this_property": ["Our DFT code, r²SCAN+rVV10 single point with Bader charges (16 atoms, 70 k-points): 23 s on 16 vCPUs (Intel Xeon)."]}}